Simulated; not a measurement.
{"formula": "CsP7", "space_group": "Pbcm", "property": "lattice thermal conductivity", "of": {"temperature_K": 600}, "method": {"name": "the phonons' Boltzmann equation with three-phonon, four-phonon and isotope scattering, and wave-like tunnelling between branches, on forces from r²SCAN+rVV10", "program": "The DFT code, phono3py 4.13 and FourPhonon 1.3, with our own scripts for the force constants", "known_error": "In our test of r²SCAN near 300 K on 7 crystals with such strongly damped phonons, it was typically a factor of 1.4 from the measured value, and mostly too low."}, "notes": ["The conductivity is a mean over directions, for the perfect lattice as it is at 0 K, whether or not that survives to this temperature.", "The force constants were fitted to the forces in 46 randomly displaced supercells, with Born charges found by perturbation theory with r²SCAN.", "The strongest bonds set the cubic forces' share, which says little of a loosely held atom.", "The carriers' medians are weighted by the heat that each mode carries, and that of the free path needn't be the product of the other two. These medians follow whichever modes still carry the heat, so more scattering can raise them.", "The carriers' speed along a direction is only its part that way, and the figures that name no direction are of the mean.", "Branches are counted from the lowest at each wavevector.", "The phonons' mesh has 175 wavevectors, and a listed mode's share of the heat is that of all its equivalent wavevectors together. The modes nearest Γ also stand for the longer waves that the mesh misses, so their shares, and those of the lowest frequencies, depend on the mesh. The four-phonon rates are sampled at random, so the lifetime and share of a mode that is scattered mostly that way can be far off.", "Tunnelling between branches is in the conductivity, and is left out of the shares of the heat and of the medians.", "An element's sites are numbered in the order in which the structure lists them.", "Wavevectors q are in the reciprocal axes of the conventional cell.", "The remaining notes are on the crystal's structure and ground state.", "The gap in r²SCAN+rVV10 is typically 20 to 30% too narrow, by our tests."], "caution": "Some of these results are doubtful; see the notes after them.", "structure": {"cell": {"a": 9.086, "b": 9.469, "c": 9.708}, "sites": [["Cs", "4c", 0.2132, 0.25, 0], ["P", "4d", 0.0836, 0.686, 0.25], ["P", "4d", 0.2516, 0.5283, 0.25], ["P", "4d", 0.4419, 0.6624, 0.25], ["P", "8e", 0.1646, 0.6242, 0.6348], ["P", "8e", 0.3964, 0.6772, 0.5898]], "relaxed_in": "r²SCAN+rVV10", "starting_structure": "a calculated one from the Materials Project"}, "values": {"conductivity_W_per_m_K": 0.57, "conductivity_by_axis_W_per_m_K": {"a": 0.32, "b": 0.31, "c": 1.1}, "isotopically_pure_conductivity_W_per_m_K": 0.57, "conductivity_in_100_nm_grains_W_per_m_K": 0.55, "conductivity_by_axis_within_one_100_nm_grain_W_per_m_K": {"a": 0.3, "b": 0.29, "c": 1.1}, "frequency_below_which_heat_is_carried_in_100_nm_grains_cm-1": {"50%": 114, "90%": 266}, "percent_of_heat_by_the_lowest_three_branches_in_100_nm_grains": 24, "lattice_thermal_diffusivity_mm2_per_s": 0.38, "isochoric_heat_capacity_MJ_per_m3_K": 1.52, "heat_carriers": {"median_free_path_nm": 2.6, "median_speed_km_per_s": 1.4, "median_lifetime_ps": 1.9, "percent_of_heat_capacity_that_carries_half_the_heat": 3.6}, "heat_carriers_along_the_best_direction": {"median_speed_km_per_s": 1.3, "median_lifetime_ps": 1.6, "percent_of_heat_capacity_that_carries_half_the_heat": 3.8}, "heat_carriers_along_the_worst_direction": {"median_speed_km_per_s": 1.3, "median_lifetime_ps": 3.2, "percent_of_heat_capacity_that_carries_half_the_heat": 0.26}, "frequency_below_which_heat_is_carried_cm-1": {"50%": 113, "90%": 265}, "percent_of_heat_by_frequency_cm-1": {"0 to 50": 36, "50 to 100": 12, "100 to 150": 27, "150 to 200": 4, "200 to 250": 9, "250 to 300": 8, "over 300": 4}, "percent_of_heat_by_branch": {"1": 12, "2": 9, "3": 5, "4": 1, "5": 2, "6": 1, "7 to 96": 70}, "modes_that_carry_the_most_heat": [{"branch": 2, "at": "q = (1/7, 0, 0)", "equivalent_wavevectors": 2, "frequency_cm-1": 10, "speed_km_per_s": 1.8, "lifetime_ps": 23, "percent_of_heat": 1.4}, {"branch": 1, "at": "q = (0, 1/5, 0)", "equivalent_wavevectors": 2, "frequency_cm-1": 9, "speed_km_per_s": 1.3, "lifetime_ps": 26, "percent_of_heat": 1.2}, {"branch": 1, "at": "q = (1/7, 0, 0)", "equivalent_wavevectors": 2, "frequency_cm-1": 6, "speed_km_per_s": 1.2, "lifetime_ps": 41, "percent_of_heat": 1.2}, {"branch": 3, "at": "q = (1/7, 1/5, 0)", "equivalent_wavevectors": 4, "frequency_cm-1": 25, "speed_km_per_s": 2.7, "lifetime_ps": 3.5, "percent_of_heat": 1.2}, {"branch": 1, "at": "q = (0, 1/5, 1/5)", "equivalent_wavevectors": 4, "frequency_cm-1": 16, "speed_km_per_s": 1.7, "lifetime_ps": 8.2, "percent_of_heat": 1.1}, {"branch": 36, "at": "q = (2/7, 1/5, 2/5)", "equivalent_wavevectors": 8, "frequency_cm-1": 143, "speed_km_per_s": 2.9, "lifetime_ps": 2.2, "percent_of_heat": 1.1}, {"branch": 36, "at": "q = (1/7, 1/5, 2/5)", "equivalent_wavevectors": 8, "frequency_cm-1": 144, "speed_km_per_s": 2.9, "lifetime_ps": 2.2, "percent_of_heat": 1.1}, {"branch": 3, "at": "q = (0, 1/5, 0)", "equivalent_wavevectors": 2, "frequency_cm-1": 23, "speed_km_per_s": 3.0, "lifetime_ps": 4.2, "percent_of_heat": 1.1}], "heat_capacity_weighted_anharmonic_linewidth_percent_of_frequency": 6.4, "that_linewidth_without_four_phonon_scattering_percent": 2.4, "cubic_forces_at_classical_thermal_displacements_percent_of_harmonic": 23, "four_phonon_percent_of_heat_carrying_phonons_scattering": 31, "tunnelling_percent_of_conductivity": 30}, "ground_state": {"method": "r²SCAN+rVV10", "program": "dft", "energy_above_hull_meV_per_atom": 0, "magnetic_order": "none"}, "notes_on_the_results": {"notes": ["The conductivity would be 43% higher without four-phonon scattering, and unchanged in the relaxation-time approximation.", "Our own correction for the longest sound waves, which phono3py's mesh samples poorly, gives 5% of the conductivity.", "The grains' walls are taken to scatter every phonon. The conductivity in grains includes 0.17 W/(m K) of tunnelling, which was calculated again with the walls' scattering added to the modes' widths. The values by axis within one grain include tunnelling.", "Tunnelling isn't calculated again for the mean values without four-phonon scattering and with one isotope of each element, but is held at 0.17 W/(m K).", "By the fitted force constants, the lowest optical mode at Γ is 27 cm⁻¹, moving the atoms mostly along a, with 51% of its kinetic energy on P (17% on P4 and 16% on P5) and 49% on Cs; and the lowest mode of the waves that double the cell, at q = (1/2, 0, 0), is 19 cm⁻¹, moving the atoms mostly along b, with 75% of its kinetic energy on P (33% on P5 and 21% on P3) and 25% on Cs. Under 40 cm⁻¹ the fit can be off by tens of cm⁻¹, and can hide a weak instability. A mode can be low because its atoms are heavy, so these shares needn't show which atom is held most loosely.", "At 600 K its phonons are strongly damped. Heat then also shifts their frequencies, which is left out, and can change the value by a third or more.", "A separate calculation of its harmonic spectrum, by frozen waves, found no imaginary mode at its own wavevectors."]}, "run_times": {"this_property": ["Drawing of randomly displaced supercells: 3 s on 4 vCPUs (AMD EPYC).", "r²SCAN+rVV10 single point, 50 runs: from 13 s (96 atoms, 4 k-points) to 61 s (160 atoms, 2×2×2 k-mesh) on 16 vCPUs (AMD EPYC), summing to 19 min.", "r²SCAN DFPT permittivity and Born charges with their ground state (32 atoms, 36 k-points, further k-points of its own for the field's response): 74 s on 16 vCPUs (AMD EPYC).", "phono3py and FourPhonon, phonon Boltzmann transport with three-phonon scattering and randomly sampled four-phonon processes, after a fit of force constants to given forces (32 atoms, 175 three-phonon q-points): 4.8 min on 16 vCPUs (AMD EPYC).", "Together these used 6.6 vCPU-hours."]}}